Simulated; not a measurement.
{"film": "amorphous Zr₂Al₂O₇", "guest": "Au", "charge": "+1", "method": "Plane-wave PAW DFT in our DFT code, at Γ, in fixed periodic cells with one added atom of the guest. Many starts were proposed by a learned potential, and r²SCAN found every structure here, with a cutoff of 330 eV, coarse grids and a held total spin. Energies are single points at those structures, with a free spin and the program's search for lower electronic states, in r²SCAN, r²SCAN+rVV10 and PBEsol at 570 eV, and in HSE06 and DD-PBE0 at 510 eV. (The cutoffs are smooth, and the program's warnings quote their upper ends, 10% higher.) Another method may prefer another site, spin or path than r²SCAN's. DD-PBE0 is PBE0 with 1/ε∞ of exact exchange, here 0.26. A full shell with a wide gap was tested for a magnetic state only in r²SCAN. There is no spin–orbit coupling, and no thermal or zero-point term. A cell's highest filled and lowest empty Kohn–Sham levels are given where they lie at the guest, shifted for its images, which can put them outside the gap.", "cells": "The film is modelled by 6 periodic cells, with no surface, which were chosen from 8 for a low energy and a wide gap. First the learned potential PET-MAD-S 1.6 quenched them from the melt at a median rate of about 60 K/ps, with springs to keep hot anions from pairing. r²SCAN, in an earlier build of our DFT code, then aged each by keeping whichever of over 100 local disturbances lowered it, and r²SCAN+rVV10 relaxed it to zero stress. This record uses 2 of them.", "check_against_measurements": "This film and charge haven't been checked. In the method's main check, which it missed, singly charged ions' barriers in SiO₂ and As₂Se₃ were about a quarter too low. Six looser comparisons were from 56% too low to 31% too high, and four disputed or doubtful measurements were missed by factors of 2 to 9.", "known_errors": "Cells' barriers scatter by a median 21% of their mean. A missed chain leaves a barrier too high, and a missed site too low. Searched twice as hard from another seed, 11 barriers under 2.8 eV moved by a mean of 7% (37% at worst). Higher ones are usually too high: 11 moved by a mean of 12% (39% at worst), mostly downwards. The RPA, at r²SCAN's structures, differed from 113 full shells' barriers by a mean of 4%, and VASP's r²SCAN from 14 barriers by 1%. In cells four times as large, 9 barriers at charge +1 moved by a mean of 1.4%, and 3 other saddles weren't found again. Real films have rarer and deeper traps, and other defects, than a few small cells do.", "film_alone": {"atoms_in_a_cell": {"Al": 20, "O": 70, "Zr": 20}, "density_g_per_cm3": 4.74, "r²SCAN_permittivity_at_Γ_as_a_median_of_three_cells": {"static": 15.85, "optical": 3.91}, "gap_at_Γ_eV": {"r²SCAN": 4.27, "r²SCAN+rVV10": 4.26, "PBEsol": 3.74, "HSE06": 5.4, "DD-PBE0": 6.26}}, "definitions": "A cell's barrier is the highest top on the lowest chain of hops found that takes the guest from its lowest site to a site at least 10 Å away, and counts from the lowest site. The search, in r²SCAN, pulled the guest from the low sites in many directions, ran elastic bands between some of them, converged the saddles that mattered, and relaxed to both sides of each. The other methods were run only at the first site and r²SCAN's one or two highest tops, so they can miss their own highest. It's that atom's own barrier, with no field and no other defect. The charge is the whole cell's, and the barrier has no correction for its images. The film's strain energy is that of its atoms as they stand, with the guest taken away, over the untouched film. Its lasting change compares the last site with the first, each emptied and relaxed. Two of the film's atoms count as bonded up to 0.33 Å over their covalent radii's sum, unless both are Si, Ge, B or P and they share two or more N, O or C neighbours. A bond is listed as broken or made only if their distance also changes by over 0.5 Å, and a metal's contacts with metals, Si or Ge aren't listed.", "this_charge's_mean_energy_over_the_stablest_at_mid-gap_eV": {"r²SCAN": 0.0, "HSE06": 0.0}, "methods_spread_percent_of_r²SCAN's": 12, "methods_agree_on_the_cells'_order": true, "rates": {"about": "log₁₀ of the rate a second of such a move, from each method's mean barrier, with an assumed prefactor of 10¹³ a second, no field, and the film and the charge unchanged. An error of 0.2 eV is 1.5 powers of ten at 400 °C.", "100 °C": {"r²SCAN": -20.0, "r²SCAN+rVV10": -20.2, "PBEsol": -16.2, "HSE06": -18.1, "DD-PBE0": -18.3, "r²SCAN's_slowest_and_fastest_cells": [-21.8, -18.1]}, "400 °C": {"r²SCAN": -5.3, "r²SCAN+rVV10": -5.4, "PBEsol": -3.2, "HSE06": -4.2, "DD-PBE0": -4.4, "r²SCAN's_slowest_and_fastest_cells": [-6.3, -4.3]}}, "by_cell": {"cell 1": {"search": "10 paths that a learned potential proposed, 312 pulls and 16 bands met 133 sites and 40 converged saddles, in 9,834 force calls, of which the last 3,949 gained little or nothing.", "r²SCAN": {"lowest_site": {"film's_bonds_changed": {"broken": {"Al–O": 1}, "made": {"Al–O": 1}}, "neighbours_Å": "O 2.00, O 2.03, O 2.48, Zr 2.67", "guest's_Bader_charge_e": 0.34, "cell's_moment_μB": 0, "highest_filled_level": {"over_the_film's_valence_edge_eV": -0.15, "share_on_the_guest": 0.29}, "film's_strain_energy_eV": 1.24, "atoms_within_3.6_Å_of_the_guest_xyz": "O -1.82 -0.83 0.04; O 1.89 0.72 0.13; O 0.97 -0.46 -2.24; Zr -1.13 -1.13 2.13; Al 1.19 2.47 0.12; O -1.40 0.55 -2.47; Zr 2.61 -1.01 -0.98; Al -2.13 -0.96 -1.84; O 0.76 -1.13 2.71; O -0.56 2.94 0.56; Al 0.34 1.07 -2.84; O -2.10 0.69 2.13; O 1.06 2.35 -1.70; O 1.22 2.09 2.00; O -0.89 -2.40 -1.96; Zr 2.31 0.29 2.23; O 3.04 -1.38 1.05"}, "highest_top": {"distance_from_the_lowest_site_Å": 7.5, "film's_bonds_changed_since_then": {"broken": {"Al–O": 1, "Zr–O": 2}, "made": {"Al–O": 2, "Zr–O": 1}}, "neighbours_Å": "O 2.12, O 2.29, O 2.39, O 2.42, O 2.48, Zr 2.62", "guest's_Bader_charge_e": 0.36, "cell's_moment_μB": 0, "highest_filled_level": {"over_the_film's_valence_edge_eV": 0.35, "share_on_the_guest": 0.43}, "lowest_empty_level": {"over_the_film's_valence_edge_eV": 3.27, "share_on_the_guest": 0.24}, "film's_strain_energy_eV": 2.21, "atoms_within_3.6_Å_of_the_guest_xyz": "O -0.46 -1.58 -1.34; O -1.62 1.44 0.75; O 1.80 1.56 -0.16; O 1.86 -1.15 1.04; O -1.46 -1.49 1.34; Zr -0.09 2.61 0.05; Al 2.45 0.63 1.24; O 1.13 0.74 2.48; Zr -2.64 -1.14 -0.53; O -2.16 0.36 -1.98; Zr -0.37 -0.17 -2.93; O 0.24 1.80 -2.36; Zr -0.41 -3.01 0.38; Zr 0.42 -1.12 3.05; O 1.60 -0.37 -2.99; Zr 2.32 1.45 -2.33"}, "hops": [{"top_eV": 2.14, "neighbours_at_the_top_Å": "O 2.14, O 2.16, O 2.29, O 2.37, Al 2.64", "next_site_eV": 0.48, "neighbours_there_Å": "O 2.06, O 2.14, Zr 2.83, Al 2.84", "guest_moves_Å": 5.8, "film's_largest_move_Å": 0.9, "lesser_sites_passed": 3}, {"top_eV": 0.96, "top_is": "a site with next to no barrier beside it", "neighbours_at_the_top_Å": "O 2.02, O 2.08, O 2.53, Al 2.89", "next_site_eV": 0.33, "neighbours_there_Å": "O 2.01, O 2.11, O 2.32, O 2.62, Zr 2.77", "guest_moves_Å": 0.9, "film's_largest_move_Å": 0.8, "lesser_sites_passed": 1}, {"top_eV": 2.3, "neighbours_at_the_top_Å": "O 2.12, O 2.29, O 2.39, O 2.42, O 2.48, Zr 2.62", "next_site_eV": 1.07, "neighbours_there_Å": "O 1.92, O 1.96, Zr 2.75", "guest_moves_Å": 3.9, "film's_largest_move_Å": 0.9, "lesser_sites_passed": 4}, {"top_eV": 1.76, "neighbours_at_the_top_Å": "O 2.01, O 2.16, O 2.24, Zr 3.09", "next_site_eV": 1.13, "neighbours_there_Å": "O 2.00, O 2.02, O 2.52, Zr 2.69", "guest_moves_Å": 1.3, "film's_largest_move_Å": 0.7}, {"top_eV": 2.06, "neighbours_at_the_top_Å": "O 1.98, O 2.08, O 2.45, O 2.49, Zr 2.70, Zr 2.71", "next_site_eV": 0.98, "neighbours_there_Å": "O 1.95, O 2.03, O 2.37, Zr 2.87", "guest_moves_Å": 2.8, "film's_largest_move_Å": 1.1, "lesser_sites_passed": 4}, {"top_eV": 2.15, "neighbours_at_the_top_Å": "O 2.04, O 2.31, O 2.41, O 2.48, Al 2.53, Zr 2.66", "next_site_eV": 1.58, "neighbours_there_Å": "O 2.01, O 2.06, Al 2.39, O 2.42, Zr 2.62, Zr 3.04", "guest_moves_Å": 1.8, "film's_largest_move_Å": 0.5}], "film's_bonds_changed_at_the_end": {"broken": {"Al–O": 3, "Zr–O": 6}, "made": {"Al–O": 5, "Zr–O": 2}}, "lasting_change_in_the_film_eV": 0.28}}, "cell 2": {"search": "5 paths that a learned potential proposed, 768 pulls and 27 bands met 241 sites and 65 converged saddles, in 21,653 force calls, of which the last 4,666 gained little or nothing.", "r²SCAN": {"lowest_site": {"film's_bonds_changed": {"broken": {"Al–O": 3, "Zr–O": 2}, "made": {"Al–O": 3, "Zr–O": 2}}, "neighbours_Å": "O 1.96, O 2.01, Al 3.11", "guest's_Bader_charge_e": 0.41, "cell's_moment_μB": 0, "film's_strain_energy_eV": 1.71, "atoms_within_3.6_Å_of_the_guest_xyz": "O -0.15 -1.64 -1.06; O 0.08 1.47 1.37; O 1.48 2.01 -1.15; Zr -1.07 0.23 2.53; O 0.65 -1.07 2.49; O -1.90 1.36 -1.77; Al 0.75 2.85 0.51; O 0.84 0.16 -2.87; O 2.34 -1.94 -0.06; O -2.69 0.79 1.25; Al -2.95 0.89 -0.44; Zr 1.76 -1.66 -2.08; Zr -1.32 -2.94 -0.13; O -1.77 -2.05 1.92; Zr -0.20 2.36 -2.42"}, "highest_top": {"distance_from_the_lowest_site_Å": 5.7, "film's_bonds_changed_since_then": {"broken": {"Al–O": 3, "Zr–O": 3}, "made": {"Al–O": 3}}, "neighbours_Å": "O 2.02, O 2.15, O 2.32, O 2.48", "guest's_Bader_charge_e": 0.35, "cell's_moment_μB": 0, "highest_filled_level": {"over_the_film's_valence_edge_eV": 0.42, "share_on_the_guest": 0.43}, "film's_strain_energy_eV": 1.49, "atoms_within_3.6_Å_of_the_guest_xyz": "O -1.73 0.91 0.49; O 0.52 -2.08 -0.18; O 2.20 0.22 -0.71; O 0.46 2.09 1.26; Al -0.92 2.50 0.17; Al 2.24 -1.56 -0.07; O 2.12 -0.75 1.56; O -0.47 0.28 -2.71; O -0.83 -1.19 2.42; Zr 0.15 -1.69 -2.27; O -1.79 -1.66 -1.55; Zr -2.42 0.43 -1.57; Al -0.71 -2.65 1.06; Zr 2.43 1.36 1.21; Zr -2.71 -0.49 1.69; O -1.70 2.42 -1.46"}, "hops": [{"top_eV": 0.84, "neighbours_at_the_top_Å": "O 2.04, O 2.06", "next_site_eV": 0.24, "neighbours_there_Å": "O 1.97, O 2.02", "guest_moves_Å": 0.1, "film's_largest_move_Å": 1.3, "lesser_sites_passed": 2}, {"top_eV": 1.08, "neighbours_at_the_top_Å": "O 2.00, O 2.28, O 2.40, O 2.56", "next_site_eV": 0.33, "neighbours_there_Å": "O 1.96, O 2.08, O 2.54", "guest_moves_Å": 1.3, "film's_largest_move_Å": 1.2, "lesser_sites_passed": 1}, {"top_eV": 0.88, "top_is": "a site with next to no barrier beside it", "neighbours_at_the_top_Å": "O 2.00, O 2.24, O 2.36", "next_site_eV": 0.35, "neighbours_there_Å": "O 1.97, O 2.05, O 2.56", "guest_moves_Å": 0.2, "film's_largest_move_Å": 0.5, "lesser_sites_passed": 1}, {"top_eV": 2.58, "neighbours_at_the_top_Å": "O 2.02, O 2.15, O 2.32, O 2.48", "next_site_eV": 0.42, "neighbours_there_Å": "O 2.02, O 2.04, Zr 2.67", "guest_moves_Å": 5.7, "film's_largest_move_Å": 1.4, "lesser_sites_passed": 4}, {"top_eV": 1.98, "neighbours_at_the_top_Å": "O 2.08, O 2.11, O 2.38, O 2.52, Zr 2.63", "next_site_eV": 1.28, "neighbours_there_Å": "O 2.00, O 2.04, O 2.53, Zr 3.02", "guest_moves_Å": 4.4, "film's_largest_move_Å": 1.3, "lesser_sites_passed": 5}, {"top_eV": 2.32, "neighbours_at_the_top_Å": "O 2.06, O 2.12, O 2.41, Zr 2.71", "next_site_eV": 1.38, "neighbours_there_Å": "O 1.99, O 2.01, O 2.44, Zr 2.71", "guest_moves_Å": 3.2, "film's_largest_move_Å": 0.6, "lesser_sites_passed": 2}], "film's_bonds_changed_at_the_end": {"broken": {"Zr–O": 4}, "made": {"Zr–O": 1}}, "lasting_change_in_the_film_eV": 0.0}}}, "run_times": ["further relaxations at one charge, in r²SCAN at the searches' cutoff, in our DFT code, 2 runs (111 atoms): 56 to 68 s each on one H100.", "a stretch of the search for hops, in r²SCAN at the searches' cutoff, in our DFT code, 5 runs (111 atoms): 315 to 1,501 s each on one H100.", "searches for saddles and their ends with a learned potential, and not DFT, 4 runs (111 atoms): 220 to 524 s each on one shared H100.", "saddles from proposed paths, in r²SCAN at the searches' cutoff, in our DFT code, 2 runs (111 atoms): 86 to 194 s each on one H100.", "bands that could complete a lower chain, in r²SCAN at the searches' cutoff, in our DFT code, 3 runs (111 atoms): 33 to 40 s each on one H100.", "single points in r²SCAN, with the search for lower states, in our DFT code, 8 runs (110 to 111 atoms): 84 to 489 s each on 8 vCPUs (AMD EPYC 9755).", "single points in r²SCAN, then r²SCAN+rVV10, then PBEsol, with the search for lower states, in our DFT code, 5 runs (111 atoms): 106 to 137 s each on 8 vCPUs (AMD EPYC 9755).", "single points in HSE06, then DD-PBE0, with the search for lower states, in our DFT code, 5 runs (111 atoms): 18 to 21 s each on one H100.", "relaxations of the film with the guest taken out, in r²SCAN at the searches' cutoff, in our DFT code, 2 runs (110 atoms): 238 to 244 s each on 4 vCPUs (AMD EPYC 9755)."]}